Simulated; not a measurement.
{"formula": "Pd8Cu2Al", "space_group": "C2/m", "property": "electric field gradients and quadrupole couplings", "method": {"name": "r²SCAN", "program": "our DFT code", "known_error": "In our tests on 74 crystals, 83 quadrupole couplings of various elements lay typically 10% from the measured ones, and within 25% four times in five, though small ones can be far off."}, "notes": ["The gradients are for atoms at rest. Vzz is the tensor's principal value of largest size. A coupling is the size of eQVzz/h, for the isotope's tabulated quadrupole moment Q (Stone, IAEA, INDC(NDS)-0833, 2021). A site's number counts its element's sites in the structure's order."], "caution": "Some of these results are doubtful; see the notes after them.", "structure": {"cell": {"a": 13.664, "b": 3.911, "c": 6.103, "beta": 106.7}, "sites": [["Pd", "4i", 0.0954, 0, 0.4531], ["Pd", "4i", 0.1798, 0, 0.9157], ["Pd", "4i", 0.3596, 0, 0.8083], ["Pd", "4i", 0.4546, 0, 0.2676], ["Cu", "4i", 0.2739, 0, 0.3631], ["Al", "2a", 0, 0, 0]], "relaxed_in": "r²SCAN", "starting_structure": "a guess, made by putting other elements into a known structure and scaling its cell"}, "values": {"sites": {"Pd1": {"Vzz_1e21_V_per_m2": 1.66, "asymmetry": 0.23, "isotope": "105Pd", "quadrupole_coupling_size_MHz": 26.5, "highest_NQR_line_MHz": 7.87}, "Pd2": {"Vzz_1e21_V_per_m2": 1.19, "asymmetry": 0.6, "isotope": "105Pd", "quadrupole_coupling_size_MHz": 19.0, "highest_NQR_line_MHz": 5.37}, "Pd3": {"Vzz_1e21_V_per_m2": -3.27, "asymmetry": 0.18, "isotope": "105Pd", "quadrupole_coupling_size_MHz": 52.2, "highest_NQR_line_MHz": 15.6}, "Pd4": {"Vzz_1e21_V_per_m2": -2.24, "asymmetry": 0.63, "isotope": "105Pd", "quadrupole_coupling_size_MHz": 35.7, "highest_NQR_line_MHz": 10.1}, "Cu": {"Vzz_1e21_V_per_m2": -0.7, "asymmetry": 0.51, "Vzz_axis": "at 48° to its shortest bond (to Pd)", "isotope": "63Cu", "quadrupole_coupling_size_MHz": 3.71, "highest_NQR_line_MHz": 1.94}, "Al": {"Vzz_1e21_V_per_m2": 0.52, "asymmetry": 0.37, "isotope": "27Al", "quadrupole_coupling_size_MHz": 1.86, "highest_NQR_line_MHz": 0.543}}}, "ground_state": {"method": "r²SCAN", "program": "our DFT code", "energy_above_hull_meV_per_atom": 25, "magnetic_order": "none"}, "notes_on_the_results": {"notes": ["By Löwdin's projections, Cu's d orbitals hold 9.77 electrons, and dxy + dx²−y² − (dxz + dyz)/2 − dz² is 0.00, with z along the axis of Vzz. These counts move charge from anions to cations, so they compare only between sites with like neighbours, and to about 0.03 electron. A positive imbalance makes Vzz more positive, but uneven p orbitals, which aren't counted, often outweigh it.", "The gradient at Pd1, Pd2, Pd3 and Pd4 is what is left of large parts that cancel. In our repeats of gradients over 0.3 × 10²¹ V/m² that passed our other checks, our DFT code's and VASP's sizes differed by over a quarter at 3 of 36 sites of Pd and 12 of 55 of Pt.", "At Pd1, Pd2, Pd3, Pd4 and Al, a coarser mesh of k-points may change the gradient by up to a quarter, or by 0.04 × 10²¹ V/m² where it is small."]}, "run_times": {"this_property": ["Our DFT code, r²SCAN single point with electric field gradients, 2 runs (11 atoms): 19 s (600 k-points) and 35 s (1,280 k-points) on 16 vCPUs (AMD EPYC).", "Our DFT code, r²SCAN single point (11 atoms, 600 k-points): 26 s on 16 vCPUs (AMD EPYC).", "Together these used 21 vCPU-minutes."]}}